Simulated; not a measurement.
{"formula": "Ca2S", "space_group": "R-3m", "property": "Bader charges", "method": {"name": "r²SCAN+rVV10, with Bader's analysis of the density", "program": "our DFT code", "known_error": "In our tests on over 100 crystals, our DFT code's and VASP's mean charges of an element differed by 0.01 e in the median, and by about 0.3 e at most, in perchlorates, where our DFT code's match a calculation with all the electrons."}, "notes": ["A Bader charge is not an oxidation state: in a salt it's usually smaller, and in an alloy it also counts how the atoms share the space.", "Our own script averages the atoms' charges, and gives any maximum of the density on a bond between two like atoms of a non-metal or metalloid to those atoms.", "Electrons between the atoms, as in an electride, count as an atom's unless the density has a maximum there."], "caution": "Some of these results are doubtful; see the notes after them.", "values": {"mean_charges_e": {"Ca": null, "S": -1.58}, "mean_basin_volumes_Å3": {"Ca": 20.2, "S": 33.1}, "electrons_outside_the_atoms_per_formula_unit": null}, "structure": {"cell": {"a": 3.968, "c": 39.111}, "sites": [["Ca", "3a", 0, 0, 0], ["Ca", "3b", 0, 0, 0.5], ["Ca", "6c", 0, 0, 0.249], ["S", "6c", 0, 0, 0.3757]], "relaxed_in": "r²SCAN+rVV10", "starting_structure": "a calculated one from the Open Quantum Materials Database"}, "ground_state": {"method": "r²SCAN+rVV10", "program": "our DFT code", "energy_above_hull_meV_per_atom": 61, "magnetic_order": "none"}, "notes_on_the_results": {"notes": ["The density has maxima away from the nuclei, whose 0.80 electrons per formula unit belong to no atom.", "Some are so faint that a small change of the density could remove them. Ca has +1.19 e with them and about +0.79 without, so its charge is not settled.", "The basins leave out 17% of the cell, where the density is under 0.001 electrons per bohr³ or belongs to no atom."]}, "run_times": {"this_property": ["Our DFT code, r²SCAN+rVV10 single point with Bader charges (6 atoms, 675 k-points): 17 s on 4 vCPUs (AMD EPYC)."]}}